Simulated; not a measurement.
{"formula": "Cs2CrI4", "space_group": "I4/mmm", "property": "band gap", "method": {"name": "HSE06, without phonons or spin–orbit coupling", "program": "dft", "known_error": "In our tests HSE06 and r²SCAN disagreed on which magnets are half-metals, as on Co₂MnSi and Co₂FeSi, and we have no test of one spin's gap against measurement."}, "notes": ["HSE06 exaggerates a metal's splitting of the spins, and can make a half-metal of one that really has no such gap, or no moments.", "The calculation keeps the crystal's symmetry, so it could miss a gap that needs orbitals or charges to order, or atoms to pair.", "The remaining notes are on the crystal's structure and ground state.", "r²SCAN+U+rVV10 can choose the wrong magnetic order, or give one to a crystal that really has none."], "caution": "Some of these results are doubtful; see the notes after them.", "values": {"band_gap_eV": 0.0, "gap_of_one_spin_eV": 4.35, "sizes_of_the_largest_moments_within_atomic_spheres_μB": {"Cr": 3.75}}, "structure": {"cell": {"a": 5.771, "c": 18.418}, "sites": [["Cs", "4e", 0, 0, 0.3601], ["Cr", "2a", 0, 0, 0], ["I", "4c", 0, 0.5, 0], ["I", "4e", 0, 0, 0.1537]], "relaxed_in": "r²SCAN+U+rVV10 (U = 1 eV on Cr)", "starting_structure": "a calculated one from the Alexandria database"}, "ground_state": {"method": "r²SCAN+U+rVV10", "program": "dft", "energy_above_hull_meV_per_atom": 16, "band_gap_eV": 0.0, "band_gap_with_spin_orbit_eV": 0.0, "magnetic_order": "ferromagnetic", "kind_of_order_is_decided_in_this_method": false}, "notes_on_the_results": {"notes": ["Those differ slightly, which adds to the error of any difference between the runs, and can by itself fail a check.", "It is a half-metal in HSE06: the minority spin has a gap of 4.35 eV, with the Fermi level about 1.8 eV above the gap's lower edge.", "In r²SCAN+U+rVV10 it is a half-metal too.", "The remaining notes are on the crystal's structure and ground state.", "The magnetic order is undecided, since the lowest states are too close to rank with confidence.", "The Cr ions lie on a symmetry axis and, by a rough count from the net moment, may have their d level partly filled, and no run started from a Jahn–Teller distortion that alternates from ion to ion. So r²SCAN+U+rVV10 could have missed a gap that needs such a distortion, or an order of the orbitals or charges.", "The crystal comes out as a metal with its U, which suits insulators: a U favours moments, and an order of charges or orbitals that would open a gap can be missed."]}, "run_times": {"this_property": ["HSE06 single point with band energies (7 atoms, 75 k-points, bands at 6 k-points, spin-polarised): 33 s on 16 vCPUs (AMD EPYC).", "HSE06 single point with band energies (7 atoms, 75 k-points, bands at 6 k-points, spin-polarised): 1.7 min on 32 vCPUs (Intel Xeon).", "PBEsol+U single point, 2 runs (7 atoms, 9 k-points, spin-polarised): 6 to 8 s each on 4 vCPUs.", "PBEsol+U search for the lowest filling of the orbitals (7 atoms, 9 k-points, spin-polarised, light settings): 38 s on 4 vCPUs (AMD EPYC).", "PBEsol+U single point, 4 runs (7 atoms, 9 k-points, spin-polarised): 4 to 11 s each on 4 vCPUs, summing to 28 s.", "Together these used 68 vCPU-minutes."]}}